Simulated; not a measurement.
{"material": "Ta₂Ni on AlN(0001)", "family": "contacts to nitride semiconductors", "design": {"semiconductor": "AlN", "face": "(0001)", "contact": "Ta2Ni"}, "name": "Ta₂Ni on AlN(0001)", "semiconductor": "AlN", "semiconductor_face": "(0001)", "contact": "Ta2Ni", "contact_structure": "relaxed from COD 1524530", "contact_space_group": "I4/mcm", "spin": "none, so any magnetic order is left out", "terminating_element": null, "segregated_element": null, "method": "Periodic cells of alternating semiconductor and contact, each with two interfaces and its own orientation of the contact, which takes the strain. The learned potential PET-MAD chose each cell's endings and arrangement. Our DFT code then relaxed all but the semiconductor's middle in r²SCAN (PAW, 480 eV). A barrier joins r²SCAN's Fermi level to the bulk's HSE06 band edges through the electrostatic potential in that middle, with spin–orbit coupling in the valence edge. It is the named face's, and the interface energy is the mean of that face's and the opposite one's. The interface energy is against the bulk semiconductor and the strained contact, whose strain energy is the learned potential's, at the chemical potentials given, which are in the middle of any range that is left free, and against the pure element for any added atoms. That with no reservoir has each cell at the potentials that favour it least, of those that the two crystals allow. A relaxation has settled once its forces are under 0.12 eV/Å and the next step promises under 0.03 eV, or once they are under 0.35 eV/Å and two steps have gained under 0.03 eV.", "check_against_measurements": {"summary": "This method failed its comparison with measurements on such contacts. Against published electron barriers of 13 contacts on GaN and AlN, it was 1.16 eV off (root mean square), though studies of n-type and p-type layers differ by more than that among themselves. Within one study, the difference between two contacts was 1.00 eV off, which is worse than the 0.42 eV of predicting none. AlGaN₂, BN, most compounds and interface energies are unchecked. That comparison came before the search was made to favour stoichiometric faces, and a rerun of most of its cases was still worse than predicting none. The calculated gaps of GaN and AlN are 3.15 and 5.61 eV, against a measured 3.43 (Liu et al., MRS Proceedings) and 6.02 (Physical Review B 82, 075208, 2010). So these values are this method's, and aren't known to be a real contact's.", "properties": {}}, "notes": ["with one cell, the barrier is that of the arrangement found, and another search could give a different one", "on this polar face the barrier is rough, as the potential's slope in the semiconductor's middle is followed in a straight line to the face", "every interface is clean and at 0 K; the search lets the outer 3 to 4 Å of each crystal mix, which for a reactive metal can take up most or all of the contact, as that may be only 11 Å thick", "the search is short and can miss the lowest arrangement, and the barriers have no image lowering or band bending", "the k-mesh is shifted to leave out the zone's centre, so states at a band's very edge aren't sampled; a negative barrier means that the Fermi level lies in the band, and its size is rough", "VASP supplied the band edges' small steps from the k-mesh to the true extrema, and the spin–orbit shift", "in choosing the cells, any more or less N than a stoichiometric face has was priced at whichever end of the semiconductor's range of chemical potentials favours it least", "the search could add or remove outer atoms, so the element that meets the contact needn't be the one that usually ends this face"], "electron_barrier_eV": 2.92, "hole_barrier_eV": 2.69, "hse06_band_gap_eV": 5.61, "interface_energy_J_per_m2": 2.66, "interface_energy_with_no_reservoir_J_per_m2": 2.79, "values_are": "means over the cells", "cells_without_a_result": 0, "barrier_standard_error_eV": 0.27, "barrier_standard_error_is": "from the 0.27 eV by which such a contact's cells usually scatter", "chemical_potentials_against_the_elements_eV": {"Al": -1.63, "N": -1.63, "Ta": -0.19, "Ni": -0.38}, "cells": [{"contact_face": "(110)", "contact_strains_percent": [-2.0, -6.1], "area_angstrom2": 58.5, "formula": "Al63N63Ni19Ta33", "electron_barrier_eV": 2.92, "hole_barrier_eV": 2.69, "interface_energy_J_per_m2": 2.66, "rough_electron_barrier_at_the_opposite_face_eV": 2.36, "k_mesh": [4, 4, 1], "largest_force_eV_per_angstrom": 0.055, "relaxation_settled": true, "thickest_mixed_layer_angstrom": 0.0, "contact_atoms": 52, "contact_atoms_over_3.6_angstrom_from_the_semiconductors": 34, "structure_from_the_learned_potential": {"lattice_angstrom": [[-1.553, 8.069, 0.0], [-6.212, -5.38, 0.0], [2.747, -1.855, 36.09]], "species": ["Ta", "Ta", "Ta", "Ni", "Ni", "Ni", "Ni", "Ni", "Ni", "Ta", "Ta", "Ta", "Ta", "Ta", "Ta", "Ta", "Ta", "N", "N", "N", "N", "N", "N", "N", "Al", "Al", "Al", "Al", "Al", "Al", "Al", "N", "N", "N", "N", "N", "N", "N", "Al", "Al", "Al", "Al", "Al", "Al", "Al", "N", "N", "N", "N", "N", "N", "N", "Al", "Al", "Al", "Al", "Al", "Al", "Al", "N", "N", "N", "N", "N", "N", "N", "Al", "Al", "Al", "Al", "Al", "Al", "Al", "N", "N", "N", "N", "N", "N", "N", "Al", "Al", "Al", "Al", "Al", "Al", "Al", "N", "N", "N", "N", "N", "N", "N", "Al", "Al", "Al", "Al", "Al", "Al", "Al", "N", "N", "N", "N", "N", "N", "N", "Al", "Al", "Al", "Al", "Al", "Al", "Al", "N", "N", "N", "N", "N", "N", "N", "Al", "Al", "Al", "Al", "Al", "Al", "Al", "N", "N", "N", "N", "N", "N", "N", "Al", "Al", "Al", "Al", "Al", "Al", "Al", "Ta", "Ni", "Ni", "Ni", "Ni", "Ni", "Ni", "Ni", "Ta", "Ta", "Ta", "Ta", "Ta", "Ta", "Ta", "Ta", "Ta", "Ta", "Ta", "Ta", "Ni", "Ni", "Ni", "Ni", "Ni", "Ni", "Ta", "Ta", "Ta", "Ta", "Ta", "Ta", "Ta", "Ta", "Ta"], "cartesian_positions_angstrom": [[-4.359, -2.612, -15.374], [-2.876, 1.882, -15.183], [-1.228, 6.36, -15.152], [-1.297, 0.003, -14.363], [-6.692, 3.333, -14.353], [-5.864, -0.899, -14.345], [-2.078, 4.192, -14.275], [-3.578, -0.537, -14.261], [-4.401, 3.853, -14.177], [-5.103, 1.497, -13.561], [-0.663, 2.301, -13.536], [-3.373, 5.898, -12.9], [-4.484, -2.641, -12.479], [-7.643, 2.467, -12.245], [-6.8, -0.206, -12.201], [-2.72, 0.474, -12.18], [-3.091, 3.202, -11.97], [-3.099, 5.322, -10.382], [-4.661, -2.68, -10.381], [-4.558, 2.717, -10.29], [-1.661, 2.705, -10.224], [-6.247, -0.045, -10.227], [-7.714, 2.689, -10.233], [-3.098, 0.017, -10.214], [-6.259, -3.545, -9.754], [-1.536, -0.958, -9.718], [-6.117, 1.794, -9.702], [-4.672, 4.496, -9.695], [-4.66, -0.908, -9.689], [-1.596, 4.463, -9.574], [-3.118, 1.775, -9.514], [-6.219, -3.572, -7.839], [-1.549, -0.916, -7.82], [-4.665, 4.494, -7.805], [-6.186, 1.796, -7.811], [-4.66, -0.905, -7.803], [-1.564, 4.487, -7.731], [-3.111, 1.781, -7.685], [-7.759, 2.692, -7.218], [-4.672, -2.693, -7.182], [-6.202, 0.009, -7.169], [-3.102, -0.03, -7.157], [-3.12, 5.384, -7.149], [-4.666, 2.705, -7.146], [-1.542, 2.684, -7.141], [-4.663, -2.693, -5.293], [-6.208, 0.003, -5.284], [-3.105, -0.013, -5.276], [-4.664, 2.697, -5.27], [-0.0, -0.0, -5.313], [-1.546, 2.687, -5.267], [-3.111, 5.38, -5.273], [-6.21, -3.593, -4.672], [-1.551, 4.484, -4.671], [-4.661, -0.901, -4.67], [-6.216, 1.796, -4.674], [-1.548, -0.896, -4.671], [-3.107, 1.79, -4.675], [-4.664, 4.486, -4.666], [-6.212, -3.586, -2.781], [-1.553, 4.483, -2.781], [-4.659, -0.897, -2.781], [-6.212, 1.793, -2.781], [-1.553, -0.897, -2.781], [-3.106, 1.793, -2.781], [-4.659, 4.483, -2.781], [-4.659, -2.69, -2.193], [-6.212, 0.0, -2.193], [-3.106, 0.0, -2.193], [-4.659, 2.69, -2.193], [0.0, 0.0, -2.193], [-1.553, 2.69, -2.193], [-3.106, 5.38, -2.193], [-4.659, -2.69, -0.294], [-6.212, 0.0, -0.294], [-3.106, 0.0, -0.294], [-4.659, 2.69, -0.294], [0.0, 0.0, -0.294], [-1.553, 2.69, -0.294], [-3.106, 5.38, -0.294], [-6.212, -3.586, 0.294], [-1.553, 4.483, 0.294], [-4.659, -0.897, 0.294], [-6.212, 1.793, 0.294], [-1.553, -0.897, 0.294], [-3.106, 1.793, 0.294], [-4.659, 4.483, 0.294], [-6.212, -3.586, 2.193], [-1.553, 4.483, 2.193], [-4.659, -0.897, 2.193], [-6.212, 1.793, 2.193], [-1.553, -0.897, 2.193], [-3.106, 1.793, 2.193], [-4.659, 4.483, 2.193], [-4.659, -2.69, 2.781], [-6.212, 0.0, 2.781], [-3.106, 0.0, 2.781], [-4.659, 2.69, 2.781], [0.0, 0.0, 2.781], [-1.553, 2.69, 2.781], [-3.106, 5.38, 2.781], [-4.666, -2.69, 4.686], [-6.21, 0.007, 4.682], [-3.102, -0.002, 4.682], [-4.664, 2.684, 4.689], [0.002, 0.0, 4.693], [-1.55, 2.686, 4.688], [-3.106, 5.386, 4.686], [-6.211, -3.592, 5.278], [-1.549, 4.485, 5.249], [-4.658, -0.893, 5.255], [-6.218, 1.792, 5.283], [-1.55, -0.889, 5.275], [-3.106, 1.79, 5.261], [-4.661, 4.482, 5.25], [-1.545, 4.488, 7.143], [-4.66, 4.483, 7.145], [-4.655, -0.891, 7.155], [-3.107, 1.788, 7.165], [-1.547, -0.878, 7.202], [-6.21, -3.597, 7.215], [-6.226, 1.789, 7.222], [-3.102, 5.373, 7.704], [-1.567, 2.709, 7.724], [-4.641, -2.675, 7.727], [-4.65, 2.698, 7.73], [-6.208, -0.028, 7.757], [-3.121, 0.004, 7.762], [-1.556, 8.068, 7.803], [-3.118, 5.362, 9.583], [-1.574, 2.747, 9.621], [-4.636, 2.697, 9.628], [-4.628, -2.665, 9.632], [-6.202, -0.064, 9.683], [-3.133, 0.0, 9.689], [-7.76, 2.695, 9.884], [-6.225, -3.437, 10.204], [-6.082, 1.712, 10.248], [-4.645, 4.472, 10.269], [-3.079, 1.819, 10.282], [-1.673, -0.998, 10.29], [-1.606, 4.523, 10.342], [-4.646, -0.915, 10.405], [-0.028, 0.023, 12.203], [-3.2, 3.609, 12.52], [-2.44, 5.839, 12.544], [-1.666, 1.813, 12.547], [-5.477, -2.988, 12.56], [-3.996, 1.329, 12.574], [-3.222, -2.626, 12.582], [-6.21, 0.847, 12.585], [-2.566, -0.44, 13.477], [-0.845, 4.054, 13.48], [-5.431, 3.183, 13.548], [-0.319, 1.336, 14.916], [-1.382, 6.774, 14.919], [-2.918, 2.276, 14.921], [-3.432, 4.937, 14.94], [-5.004, 0.432, 14.984], [-4.483, -2.184, 14.985], [-5.516, 3.157, 16.332], [-0.849, 4.052, 16.304], [-2.398, -0.424, 16.308], [-6.292, 0.913, 17.209], [-1.621, 1.808, 17.194], [-3.184, -2.662, 17.215], [-3.956, 1.356, 17.21], [-5.514, -3.117, 17.214], [-2.402, 5.854, 17.195], [-4.728, -0.876, 18.096], [-0.082, 0.021, 18.076], [-3.18, 3.604, 18.004], [-2.644, 0.882, 19.493], [-4.225, -3.6, 19.495], [-1.105, 5.362, 19.472], [-5.277, 1.844, 19.479], [-0.588, 2.74, 19.497], [-2.145, -1.729, 19.488]]}, "structure_relaxed_in_r2scan": {"lattice_angstrom": [[-1.553, 8.069, 0.0], [-6.212, -5.38, 0.0], [2.791, -1.842, 36.132]], "species": ["Ta", "Ta", "Ta", "Ni", "Ni", "Ni", "Ni", "Ni", "Ni", "Ta", "Ta", "Ta", "Ta", "Ta", "Ta", "Ta", "Ta", "N", "N", "N", "N", "N", "N", "N", "Al", "Al", "Al", "Al", "Al", "Al", "Al", "N", "N", "N", "N", "N", "N", "N", "Al", "Al", "Al", "Al", "Al", "Al", "Al", "N", "N", "N", "N", "N", "N", "N", "Al", "Al", "Al", "Al", "Al", "Al", "Al", "N", "N", "N", "N", "N", "N", "N", "Al", "Al", "Al", "Al", "Al", "Al", "Al", "N", "N", "N", "N", "N", "N", "N", "Al", "Al", "Al", "Al", "Al", "Al", "Al", "N", "N", "N", "N", "N", "N", "N", "Al", "Al", "Al", "Al", "Al", "Al", "Al", "N", "N", "N", "N", "N", "N", "N", "Al", "Al", "Al", "Al", "Al", "Al", "Al", "N", "N", "N", "N", "N", "N", "N", "Al", "Al", "Al", "Al", "Al", "Al", "Al", "N", "N", "N", "N", "N", "N", "N", "Al", "Al", "Al", "Al", "Al", "Al", "Al", "Ta", "Ni", "Ni", "Ni", "Ni", "Ni", "Ni", "Ni", "Ta", "Ta", "Ta", "Ta", "Ta", "Ta", "Ta", "Ta", "Ta", "Ta", "Ta", "Ta", "Ni", "Ni", "Ni", "Ni", "Ni", "Ni", "Ta", "Ta", "Ta", "Ta", "Ta", "Ta", "Ta", "Ta", "Ta"], "cartesian_positions_angstrom": [[-4.364, -2.621, -15.354], [-2.928, 1.868, -15.183], [-1.24, 6.346, -15.142], [-1.311, -0.017, -14.407], [-6.706, 3.309, -14.347], [-5.882, -0.89, -14.397], [-2.105, 4.177, -14.293], [-3.579, -0.532, -14.296], [-4.424, 3.816, -14.143], [-5.095, 1.472, -13.538], [-0.67, 2.285, -13.647], [-3.372, 5.884, -12.934], [-4.528, -2.593, -12.47], [-7.682, 2.443, -12.219], [-6.779, -0.237, -12.182], [-2.707, 0.473, -12.18], [-3.009, 3.17, -11.956], [-3.11, 5.323, -10.316], [-4.665, -2.678, -10.374], [-4.555, 2.707, -10.253], [-1.653, 2.725, -10.155], [-6.253, -0.039, -10.196], [-7.709, 2.69, -10.213], [-3.092, 0.022, -10.194], [-6.261, -3.537, -9.752], [-1.539, -0.96, -9.723], [-6.107, 1.794, -9.7], [-4.668, 4.486, -9.701], [-4.654, -0.898, -9.699], [-1.609, 4.478, -9.554], [-3.116, 1.778, -9.513], [-6.214, -3.574, -7.813], [-1.547, -0.91, -7.797], [-4.669, 4.495, -7.782], [-6.187, 1.797, -7.788], [-4.659, -0.906, -7.788], [-1.562, 4.495, -7.695], [-3.11, 1.78, -7.664], [-7.758, 2.693, -7.22], [-4.671, -2.692, -7.183], [-6.199, 0.011, -7.171], [-3.1, -0.03, -7.163], [-3.123, 5.389, -7.153], [-4.666, 2.706, -7.153], [-1.539, 2.686, -7.152], [-4.664, -2.69, -5.28], [-6.204, 0.005, -5.272], [-3.104, -0.013, -5.267], [-4.663, 2.699, -5.262], [0.0, 0.0, -5.3], [-1.545, 2.688, -5.259], [-3.112, 5.382, -5.263], [-6.21, -3.592, -4.679], [-1.55, 4.485, -4.682], [-4.659, -0.9, -4.676], [-6.214, 1.798, -4.681], [-1.548, -0.895, -4.678], [-3.106, 1.79, -4.686], [-4.664, 4.488, -4.673], [-6.212, -3.586, -2.781], [-1.553, 4.483, -2.781], [-4.659, -0.897, -2.781], [-6.212, 1.793, -2.781], [-1.553, -0.897, -2.781], [-3.106, 1.793, -2.781], [-4.659, 4.483, -2.781], [-4.659, -2.69, -2.193], [-6.212, 0.0, -2.193], [-3.106, 0.0, -2.193], [-4.659, 2.69, -2.193], [0.0, 0.0, -2.193], [-1.553, 2.69, -2.193], [-3.106, 5.38, -2.193], [-4.659, -2.69, -0.294], [-6.212, 0.0, -0.294], [-3.106, 0.0, -0.294], [-4.659, 2.69, -0.294], [0.0, 0.0, -0.294], [-1.553, 2.69, -0.294], [-3.106, 5.38, -0.294], [-6.212, -3.586, 0.294], [-1.553, 4.483, 0.294], [-4.659, -0.897, 0.294], [-6.212, 1.793, 0.294], [-1.553, -0.897, 0.294], [-3.106, 1.793, 0.294], [-4.659, 4.483, 0.294], [-6.212, -3.586, 2.193], [-1.553, 4.483, 2.193], [-4.659, -0.897, 2.193], [-6.212, 1.793, 2.193], [-1.553, -0.897, 2.193], [-3.106, 1.793, 2.193], [-4.659, 4.483, 2.193], [-4.659, -2.69, 2.781], [-6.212, 0.0, 2.781], [-3.106, 0.0, 2.781], [-4.659, 2.69, 2.781], [0.0, 0.0, 2.781], [-1.553, 2.69, 2.781], [-3.106, 5.38, 2.781], [-4.667, -2.692, 4.679], [-6.212, 0.007, 4.676], [-3.101, -0.004, 4.677], [-4.665, 2.685, 4.681], [-0.0, -0.0, 4.684], [-1.551, 2.687, 4.68], [-3.106, 5.385, 4.678], [-6.214, -3.594, 5.286], [-1.551, 4.485, 5.26], [-4.66, -0.894, 5.26], [-6.22, 1.794, 5.29], [-1.549, -0.891, 5.285], [-3.107, 1.789, 5.265], [-4.66, 4.483, 5.257], [-1.551, 4.487, 7.145], [-4.658, 4.483, 7.141], [-4.66, -0.893, 7.147], [-3.108, 1.788, 7.156], [-1.546, -0.884, 7.198], [-6.214, -3.6, 7.202], [-6.229, 1.792, 7.21], [-3.105, 5.372, 7.743], [-1.567, 2.705, 7.746], [-4.645, -2.681, 7.738], [-4.651, 2.698, 7.745], [-6.213, -0.022, 7.769], [-3.121, 0.001, 7.766], [-1.559, 8.068, 7.837], [-3.123, 5.362, 9.613], [-1.574, 2.741, 9.627], [-4.632, 2.696, 9.622], [-4.633, -2.669, 9.619], [-6.204, -0.05, 9.671], [-3.138, -0.0, 9.666], [-7.767, 2.696, 9.854], [-6.224, -3.444, 10.24], [-6.088, 1.735, 10.268], [-4.662, 4.464, 10.305], [-3.083, 1.807, 10.294], [-1.676, -0.98, 10.32], [-1.592, 4.518, 10.364], [-4.655, -0.919, 10.337], [-0.013, 0.027, 12.235], [-3.17, 3.622, 12.517], [-2.415, 5.84, 12.558], [-1.656, 1.823, 12.543], [-5.471, -3.003, 12.587], [-3.966, 1.338, 12.591], [-3.208, -2.628, 12.595], [-6.2, 0.863, 12.588], [-2.549, -0.444, 13.476], [-0.798, 4.074, 13.483], [-5.394, 3.198, 13.53], [-0.322, 1.331, 14.919], [-1.361, 6.788, 14.921], [-2.9, 2.292, 14.925], [-3.42, 4.927, 14.928], [-4.992, 0.429, 15.004], [-4.468, -2.188, 15.013], [-5.518, 3.163, 16.367], [-0.844, 4.048, 16.338], [-2.397, -0.421, 16.334], [-6.284, 0.918, 17.222], [-1.612, 1.804, 17.217], [-3.17, -2.659, 17.224], [-3.947, 1.36, 17.223], [-5.508, -3.126, 17.236], [-2.393, 5.855, 17.197], [-4.726, -0.881, 18.092], [-0.081, 0.011, 18.084], [-3.171, 3.604, 18.02], [-2.63, 0.892, 19.52], [-4.214, -3.603, 19.514], [-1.088, 5.354, 19.478], [-5.248, 1.855, 19.509], [-0.563, 2.732, 19.545], [-2.106, -1.736, 19.496]]}}], "notes_on_the_results": {"notes": ["the search could add or remove atoms at the chemical potentials given, as if from a reservoir, and the interface energy includes what that gained; had the two crystals been their only source, with pure elements left over, the same cells would give 2.79 J/m², or less if those elements reacted in turn"]}, "run_times": ["structure search with the learned potential PET-MAD (178 atoms): 1,178 s on 16 vCPUs (AMD EPYC).", "r²SCAN relaxation in our DFT code (178 atoms): 162 s on 16 vCPUs (AMD EPYC).", "r²SCAN single point in our DFT code (178 atoms): 1,776 s on 16 vCPUs (Intel Xeon)."]}